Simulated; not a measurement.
{"formula": "PtCu4Au5", "space_group": "P4/mmm", "property": "Mössbauer parameters", "of": {"nucleus": "197Au"}, "method": {"name": "r²SCAN", "program": "dft", "known_error": "Those of linear gold(I) were 11 to 38% too small, and those of square-planar gold(III) up to 1.9 mm/s off, most of all where the measured one is near zero."}, "notes": ["Spin–orbit coupling is left out, which can move the gradients at and beside Pt and Au. In our tests it moved some heavy elements' by next to nothing, and Bi's in Bi₂Se₃ by over half."], "caution": "Some of these results are doubtful; see the notes after them.", "structure": {"cell": {"a": 2.876, "c": 17.977}, "sites": [["Pt", "1a", 0, 0, 0], ["Cu", "2g", 0, 0, 0.2069], ["Cu", "2g", 0, 0, 0.4022], ["Au", "1d", 0.5, 0.5, 0.5], ["Au", "2h", 0.5, 0.5, 0.1111], ["Au", "2h", 0.5, 0.5, 0.3047]], "relaxed_in": "r²SCAN", "starting_structure": "a calculated one from the Alexandria database"}, "values": {"sites": {"Au1": {"isomer_shift_mm_per_s": null, "quadrupole_splitting_mm_per_s": 0.65, "Vzz_1e21_V_per_m2": 6.14, "asymmetry": 0, "Vzz_axis": "along c"}, "Au2": {"isomer_shift_mm_per_s": null, "quadrupole_splitting_mm_per_s": 0.1, "Vzz_1e21_V_per_m2": 0.96, "asymmetry": 0, "Vzz_axis": "along c"}, "Au3": {"isomer_shift_mm_per_s": null, "quadrupole_splitting_mm_per_s": 0.62, "Vzz_1e21_V_per_m2": 5.87, "asymmetry": 0, "Vzz_axis": "along c"}}}, "ground_state": {"method": "r²SCAN", "program": "dft", "energy_above_hull_meV_per_atom": 43, "magnetic_order": "none"}, "notes_on_the_results": {"notes": ["The parameters are for atoms at rest. Velocities are for the γ ray of 77.3 keV. The splitting has the sign of eQVzz, for the ground level's tabulated quadrupole moment Q of +547 mb (Stone, IAEA, INDC(NDS)-0833, 2021). A site's number counts its element's sites in the structure's order.", "At Au1 the isomer shift comes out as +1.49 mm/s.", "At Au2 the isomer shift comes out as +0.47 mm/s.", "At Au2, a coarser mesh of k-points changes the quadrupole splitting by 0.01 mm/s.", "At Au3 the isomer shift comes out as +1.49 mm/s.", "By Löwdin's projections in the DFT code, Au1's d orbitals hold 9.76 electrons, and dxy + dx²−y² − (dxz + dyz)/2 − dz² is −0.01, with z along the axis of Vzz; Au2's d orbitals hold 9.73 electrons, and dxy + dx²−y² − (dxz + dyz)/2 − dz² is 0.00, with z along the axis of Vzz; Au3's d orbitals hold 9.76 electrons, and dxy + dx²−y² − (dxz + dyz)/2 − dz² is −0.01, with z along the axis of Vzz. These counts move charge from anions to cations, so they compare only between sites with like neighbours, and to about 0.03 electron. A positive imbalance makes Vzz more positive, but uneven p orbitals, which aren't counted, often outweigh it.", "The isomer shift is against a source in Pt, from the density at the nucleus by a straight line that is fitted to the measured shifts of 12 sites. It misses those by nearly a fifth of their range, so the shift isn't given as a value."]}, "run_times": {"this_property": ["r²SCAN single point with electric field gradients (10 atoms, 2,646 k-points): 84 s on 4 vCPUs (Intel Xeon).", "r²SCAN single point with electric field gradients on a coarser k-mesh as a check (10 atoms, 1,296 k-points): 82 s on 4 vCPUs (Intel Xeon).", "r²SCAN single point (10 atoms, 576 k-points): 35 s on 4 vCPUs (AMD EPYC).", "Together these used 13 vCPU-minutes."]}}